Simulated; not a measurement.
{"formula": "Sr2Eu2Bi2O", "space_group": "I4/mmm", "property": "optical response and colour of a metal", "method": {"name": "r²SCAN+rVV10", "program": "dft", "known_error": "In our tests on 21 metals, its reflectance near 633 nm missed the measured one by 4 percentage points in the median, but by 19 to 28 in copper, TiN and AuAl₂, and in an earlier test by 38 in VN."}, "notes": ["The spectrum is that of independent particles, without local fields or spin–orbit coupling. The free electrons' damping isn't calculated, but taken as 0.1 eV. The transitions between bands are smeared by 0.1 eV, and their lifetimes, which would smooth peaks and dips, are left out.", "A reflectance is a flat surface's at normal incidence, and the colour is that of its mirror reflection in daylight. They and ε are means over polarisations. The film is free-standing and has that mean ε, and the sunlight is AM1.5G. The sphere is far smaller than the wavelength, and a value for a range is a mean over photon energy.", "These are the figures of the magnetic order that is given, and can change much with that order. The plasma energy and colour can be far off if the moments are false. r²SCAN+rVV10 misplaces the f levels of Eu, so the transitions from or to them are unreliable.", "The remaining notes are on the crystal's structure and ground state.", "r²SCAN can make the volume of a compound of divalent Eu 5% too small."], "caution": "Some of these results are doubtful; see the notes after them.", "values": {"unscreened_plasma_energy_of_free_electrons_eV": null, "polarisation_of_plasmon_and_onset": "none, as they are those of the mean ε", "lowest_plasmon_eV": null, "interband_onset_eV": null, "reflectance_percent": {"450 nm": 37, "550 nm": 32, "633 nm": 31, "650 nm": 30}, "permittivity_at_633_nm": {"ε1": 9.7, "ε2": 5.1}, "interband_ε2": {"0.5 eV": 6.6, "0.75 eV": 4.9, "1 eV": 4.6, "1.25 eV": 4.1, "1.5 eV": 5.0, "2 eV": 5.2, "3 eV": 11, "5 eV": 7.6}, "colour_CIELAB": {"L*": 63, "a*": 1, "b*": -6, "C*": 6}, "sunlight_absorbed_by_an_opaque_piece_percent": 69, "daylight_through_a_10_nm_film_percent": 50, "width_of_hyperbolic_range_eV": 0.0, "absorption_of_a_small_sphere_in_water_um2_per_um3": {"400 to 700 nm": 8.7, "700 to 1350 nm": 3.4}, "mean_interband_ε2_from_800_to_2500_nm": 4.8}, "structure": {"cell": {"a": 4.928, "c": 17.328}, "sites": [["Sr", "4e", 0, 0, 0.1664], ["Eu", "4c", 0, 0.5, 0], ["Bi", "4e", 0, 0, 0.3632], ["O", "2a", 0, 0, 0]], "relaxed_in": "r²SCAN+rVV10", "starting_structure": "a calculated one, made by putting other elements into a structure from the Materials Project or the Crystallography Open Database and relaxing it with the learned potential PET-OMat"}, "ground_state": {"method": "r²SCAN+rVV10", "program": "dft", "energy_above_hull_meV_per_atom": 0, "magnetic_order": "ferromagnetic", "kind_of_order_is_decided_in_this_method": false}, "notes_on_the_results": {"notes": ["In this method it is a semimetal, whose few free carriers depend on how the Fermi level is smeared. Their plasma energy comes out about 0.4 eV (0.4 across c and 0.3 along c), which is too rough to count as a value, and the plasmon gets none either.", "Up to 8 eV, the mean ε₂ of the transitions between bands has a local peak of 12 at 3.1 eV. It is already over 1 at 0.3 eV, the lowest energy that is looked at, so no onset is given.", "The absorption of a small sphere of it in water has no strong, clear peak between 0.5 and 5 eV, but rises to 55 μm² per μm³ by 5 eV. The sphere's plasmon needs ε₁ near −3.5 and a small ε₂.", "From 5.22 eV to 5.67 eV, ε₁ is negative for one polarisation and positive for another, and that is the widest of several such stretches. But to count as hyperbolic it has to be larger in size than ε₂ in both, and no such range is 0.05 eV wide. Within that stretch it comes nearest at 5.47 eV, where ε is −1.1 + 7.9i across c and 0.86 + 6.2i along c.", "The remaining notes are on the crystal's structure and ground state.", "The magnetic order is undecided, since the lowest states are too close to rank with confidence.", "r²SCAN puts europium's filled 4f states too high, which often closes a gap, and then makes its magnetic order unreliable. In that functional the crystal's electrons nearly fill whole bands, so the real one may well be a semiconductor.", "Spin–orbit coupling takes the ground state's density of states at the Fermi level from 0.07 to 0.20 per eV per atom.", "r²SCAN+rVV10 can choose the wrong magnetic order in a metal."]}, "run_times": {"this_property": ["r²SCAN+rVV10 single point with independent-particle optics (7 atoms, 392 k-points, 196-point k-mesh for the optics, 145 bands, k·p interpolation between the k-points, spin-polarised): 58 s on 16 vCPUs (Intel Xeon)."]}}